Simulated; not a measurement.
{"formula": "Cu2CdSiSe2S2", "space_group": "Fmm2", "property": "elastic stiffness", "method": {"name": "r²SCAN, from the stresses under strains of about 1% with the atoms relaxed, at 0 K", "program": "dft", "known_error": "In our tests of r²SCAN on semiconductors and insulators without moments, the bulk modulus was typically 6% from the measured one (167 crystals), and the shear modulus 4%, mostly too high (57)."}, "notes": ["The constants are the independent ones, in Voigt's notation, with x along a and y in the plane of a and b.", "The first three moduli are a polycrystal's, as Hill's means of Reuss's and Voigt's bounds, and they give the sound speeds and the Debye temperature. The hydrostatic bulk modulus is a single crystal's, in the limit of zero pressure. The minimum conductivity is Cahill's estimate of what vibrations alone would carry in the same solid fully disordered, at high temperature, and isn't the crystal's.", "An elastically stable crystal can still have unstable vibrations.", "The remaining notes are on the crystal's structure and ground state.", "r²SCAN puts Cu's and Ag's filled d levels too high, so such a compound's gap is typically 0.6 to 1.1 eV too narrow, and can close."], "structure": {"cell": {"a": 7.89, "b": 7.926, "c": 10.578}, "sites": [["Cu", "8b", 0.25, 0.25, 0], ["Cd", "4a", 0, 0, 0.2286], ["Si", "4a", 0, 0, 0.7305], ["Se", "8c", 0, 0.2241, 0.8669], ["S", "8d", 0.2169, 0, 0.6061]], "relaxed_in": "r²SCAN", "starting_structure": "a calculated one from the Open Quantum Materials Database"}, "values": {"bulk_modulus_GPa": 73.6, "shear_modulus_GPa": 28.1, "young_modulus_GPa": 74.9, "poisson_ratio": 0.33, "elastically_stable": true, "elastic_constants_GPa": {"C11": 118, "C12": 42.0, "C13": 62.4, "C22": 130, "C23": 58.2, "C33": 91.1, "C44": 36.5, "C55": 38.7, "C66": 17.5}, "density_g_per_cm3": 4.92, "hydrostatic_bulk_modulus_GPa": 73.3, "bulk_modulus_bounds_GPa": [73.3, 73.8], "shear_modulus_bounds_GPa": [26.0, 30.3], "universal_anisotropy_index": 0.84, "bulk_over_shear_modulus": 2.61, "young_moduli_along_x_y_z_GPa": [75.2, 92.5, 46.8], "linear_compressibilities_along_x_y_z_per_TPa": [4.08, 3.81, 5.75], "longitudinal_sound_speed_km_per_s": 4.75, "transverse_sound_speed_km_per_s": 2.39, "mean_sound_speed_km_per_s": 2.68, "debye_temperature_K": 291, "minimum_lattice_thermal_conductivity_W_per_m_K": 0.7}, "ground_state": {"method": "r²SCAN", "program": "dft", "energy_above_hull_meV_per_atom": 15, "magnetic_order": "none"}, "run_times": {"this_property": ["r²SCAN relaxation in a fixed cell for the elastic constants, 6 runs (8 atoms, 128 k-points): from 15 s (4 steps) to 26 s (6 steps) on 16 vCPUs (AMD EPYC), summing to 2.0 min.", "r²SCAN relaxation in a fixed cell for the elastic constants (8 atoms, 128 k-points, 1 step): 18 s on 4 vCPUs (AMD EPYC).", "Together these used 33 vCPU-minutes."]}}